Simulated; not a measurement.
{"material": "amorphous Y₀.₈Si₀.₂O₁.₃₇N₀.₁₅ on GaN", "family": "amorphous insulators on GaN and silicon carbide", "design": {"channel": "GaN", "host": "Y", "guest": "Si", "share": 0.2, "nitrogen": 0.1}, "what": "one periodic stack of amorphous Y₀.₈Si₀.₂O₁.₃₇N₀.₁₅ and GaN(0001), with two interfaces", "formula": "Ga120Y36H18N128O69Si9", "method": "Quenched from the melt with the learned potential PET-MAD, and partly relaxed in r²SCAN with the channel's inner planes held. The barriers use this stack's line-up, HSE06 edges for the channel, and dielectric-dependent PBE0 edges for the vibrating glass. The channel is two mirrored halves, whose backs are capped with hydrogen and face each other across a gap.", "check_against_measurements": {"summary": "Barriers for holes were compared with 18 photoemission values from three groups, mostly of simple oxides on GaN. A change of insulator within one group's values was 0.63 eV off, against 1.03 eV for predicting no change, but among the metal oxides alone it was hardly better than predicting no change. Barriers for electrons failed the same check (1.6 eV off, no better than no change), and oxynitrides, the interface's own dipole and the other properties are unchecked.", "properties": {"barrier for holes": {"bar": "missed, with an error in a change of 0.63 eV, where 0.5 was allowed and predicting no change gives 1.03", "least_change_taken_as_resolved": "0.65 eV"}}, "failed": {"barrier for electrons": "an error in a change of 1.63 eV, against a bar of 0.50 and 1.60 for predicting no change"}}, "known_limit": "Against 12 measured cases on GaN and SiC, ten of this method's conduction edges were within about 0.8 eV, as often high as low. MgO's was about 3 eV too low, and that of an oxide of Al and Ti 1.5 eV too high. So a change in the barrier for electrons between insulators was no better than predicting none.", "caveats": ["By our own rule, a cell is partly crystallised if its cations' strongest Bragg peak is over half a perfect crystal's. Glassy ones have 0.15 to 0.4 of it, and some lie between.", "The hybrid's gaps of these glasses can miss those of real films by about 2 eV either way. Silica's is 9.9 eV against a measured 8.9 (Afanas'ev and Stesmans, 2000), and MgO's barriers on GaN are 2.3 eV for holes and 0.1 for electrons, against a measured 1.2 and 2.8 (Supardan and colleagues, 2019)."], "quench_ps": 13.8, "partly_crystallised": false, "strongest_bragg_peak_of_the_cations": 0.191, "barriers_ev": {"electrons": 2.321, "holes": -0.232}, "r2scan_gap_at_one_k_point_ev": 1.109, "largest_force_left_ev_angstrom": 0.071, "structure_from_learned_potential": {"lattice_angstrom": [[9.567, 5.524, 0.0], [-9.567, 5.524, 0.0], [0.0, 0.0, 48.073]], "sites_fractional": [["Ga", 0.004, 0.5057, 0.5831], ["Ga", 0.1707, 0.8367, 0.5859], ["Ga", 0.0026, 0.0048, 0.5802], ["Ga", 0.1703, 0.3385, 0.5826], ["Ga", 0.3364, 0.6721, 0.5858], ["Ga", 0.3326, 0.1699, 0.5813], ["Ga", 0.5028, 0.501, 0.5862], ["Ga", 0.6659, 0.8343, 0.582], ["Ga", 0.5085, 0.0038, 0.5843], ["Ga", 0.6683, 0.3361, 0.5845], ["Ga", 0.836, 0.6738, 0.5856], ["Ga", 0.8362, 0.1712, 0.5744], ["N", 0.1698, 0.6717, 0.5706], ["N", 0.3382, 0.0034, 0.5714], ["N", 0.1682, 0.1724, 0.5683], ["N", 0.3374, 0.5047, 0.5716], ["N", 0.5001, 0.835, 0.5698], ["N", 0.5026, 0.3353, 0.5706], ["N", 0.6687, 0.667, 0.5707], ["N", 0.8346, 0.003, 0.5688], ["N", 0.6696, 0.1724, 0.5694], ["N", 0.8346, 0.5048, 0.5715], ["N", 0.0032, 0.8363, 0.5709], ["N", 0.0043, 0.3384, 0.5694], ["Ga", 0.1682, 0.6683, 0.5301], ["Ga", 0.3333, 0.9995, 0.5302], ["Ga", 0.1674, 0.1679, 0.5284], ["Ga", 0.3352, 0.5018, 0.5304], ["Ga", 0.4992, 0.8329, 0.5297], ["Ga", 0.5007, 0.3346, 0.5299], ["Ga", 0.667, 0.6656, 0.5301], ["Ga", 0.8329, 0.9981, 0.5278], ["Ga", 0.6643, 0.1672, 0.5285], ["Ga", 0.8331, 0.5009, 0.5303], ["Ga", 0.0005, 0.8321, 0.5299], ["Ga", 0.0031, 0.3364, 0.5282], ["N", 0.0, 0.5, 0.5163], ["N", 0.1667, 0.8333, 0.5163], ["N", 0.0, 0.0, 0.5163], ["N", 0.1667, 0.3333, 0.5163], ["N", 0.3333, 0.6667, 0.5163], ["N", 0.3333, 0.1667, 0.5163], ["N", 0.5, 0.5, 0.5163], ["N", 0.6667, 0.8333, 0.5163], ["N", 0.5, 0.0, 0.5163], ["N", 0.6667, 0.3333, 0.5163], ["N", 0.8333, 0.6667, 0.5163], ["N", 0.8333, 0.1667, 0.5163], ["Ga", 0.0, 0.5, 0.4756], ["Ga", 0.1667, 0.8333, 0.4756], ["Ga", 0.0, 0.0, 0.4756], ["Ga", 0.1667, 0.3333, 0.4756], ["Ga", 0.3333, 0.6667, 0.4756], ["Ga", 0.3333, 0.1667, 0.4756], ["Ga", 0.5, 0.5, 0.4756], ["Ga", 0.6667, 0.8333, 0.4756], ["Ga", 0.5, 0.0, 0.4756], ["Ga", 0.6667, 0.3333, 0.4756], ["Ga", 0.8333, 0.6667, 0.4756], ["Ga", 0.8333, 0.1667, 0.4756], ["N", 0.1667, 0.6667, 0.4623], ["N", 0.3333, 1.0, 0.4623], ["N", 0.1667, 0.1667, 0.4623], ["N", 0.3333, 0.5, 0.4623], ["N", 0.5, 0.8333, 0.4623], ["N", 0.5, 0.3333, 0.4623], ["N", 0.6667, 0.6667, 0.4623], ["N", 0.8333, 1.0, 0.4623], ["N", 0.6667, 0.1667, 0.4623], ["N", 0.8333, 0.5, 0.4623], ["N", 0.0, 0.8333, 0.4623], ["N", 1.0, 0.3333, 0.4623], ["Ga", 0.1667, 0.6667, 0.4216], ["Ga", 0.3333, 1.0, 0.4216], ["Ga", 0.1667, 0.1667, 0.4216], ["Ga", 0.3333, 0.5, 0.4216], ["Ga", 0.5, 0.8333, 0.4216], ["Ga", 0.5, 0.3333, 0.4216], ["Ga", 0.6667, 0.6667, 0.4216], ["Ga", 0.8333, 1.0, 0.4216], ["Ga", 0.6667, 0.1667, 0.4216], ["Ga", 0.8333, 0.5, 0.4216], ["Ga", 0.0, 0.8333, 0.4216], ["Ga", 1.0, 0.3333, 0.4216], ["N", 0.0, 0.5, 0.4083], ["N", 0.1667, 0.8333, 0.4083], ["N", 0.0, 0.0, 0.4083], ["N", 0.1667, 0.3333, 0.4083], ["N", 0.3333, 0.6667, 0.4083], ["N", 0.3333, 0.1667, 0.4083], ["N", 0.5, 0.5, 0.4083], ["N", 0.6667, 0.8333, 0.4083], ["N", 0.5, 0.0, 0.4083], ["N", 0.6667, 0.3333, 0.4083], ["N", 0.8333, 0.6667, 0.4083], ["N", 0.8333, 0.1667, 0.4083], ["Ga", 0.0, 0.5, 0.3675], ["Ga", 0.1667, 0.8333, 0.3675], ["Ga", 0.0, 0.0, 0.3675], ["Ga", 0.1667, 0.3333, 0.3675], ["Ga", 0.3333, 0.6667, 0.3675], ["Ga", 0.3333, 0.1667, 0.3675], ["Ga", 0.5, 0.5, 0.3675], ["Ga", 0.6667, 0.8333, 0.3675], ["Ga", 0.5, 0.0, 0.3675], ["Ga", 0.6667, 0.3333, 0.3675], ["Ga", 0.8333, 0.6667, 0.3675], ["Ga", 0.8333, 0.1667, 0.3675], ["N", 0.1667, 0.6667, 0.3542], ["N", 0.3333, 1.0, 0.3542], ["N", 0.1667, 0.1667, 0.3542], ["N", 0.3333, 0.5, 0.3542], ["N", 0.5, 0.8333, 0.3542], ["N", 0.5, 0.3333, 0.3542], ["N", 0.6667, 0.6667, 0.3542], ["N", 0.8333, 1.0, 0.3542], ["N", 0.6667, 0.1667, 0.3542], ["N", 0.8333, 0.5, 0.3542], ["N", 0.0, 0.8333, 0.3542], ["N", 1.0, 0.3333, 0.3542], ["H", 0.3333, 1.0, 0.333], ["H", 0.1667, 0.1667, 0.333], ["H", 0.3333, 0.5, 0.333], ["H", 0.5, 0.8333, 0.333], ["H", 0.6667, 0.6667, 0.333], ["H", 0.6667, 0.1667, 0.333], ["H", 0.8333, 0.5, 0.333], ["H", 0.0, 0.8333, 0.333], ["H", 1.0, 0.3333, 0.333], ["Ga", 0.9963, 0.5064, 0.9984], ["Ga", 0.1636, 0.8488, 0.9987], ["Ga", 0.0151, 0.9961, 0.9989], ["Ga", 0.1662, 0.3366, 0.0079], ["Ga", 0.3368, 0.6667, 0.996], ["Ga", 0.313, 0.1463, 0.999], ["Ga", 0.488, 0.4843, 0.001], ["Ga", 0.6696, 0.8331, 0.0011], ["Ga", 0.5018, 0.999, 0.0019], ["Ga", 0.6602, 0.3317, 0.997], ["Ga", 0.8266, 0.665, 0.998], ["Ga", 0.8358, 0.1681, 0.0012], ["N", 0.1696, 0.6748, 0.0096], ["N", 0.3375, 0.9974, 0.0145], ["N", 0.164, 0.1704, 0.015], ["N", 0.3318, 0.504, 0.0145], ["N", 0.4999, 0.8297, 0.0132], ["N", 0.4879, 0.3177, 0.0126], ["N", 0.6562, 0.6578, 0.012], ["N", 0.8432, 0.0007, 0.0125], ["N", 0.6681, 0.1698, 0.0132], ["N", 0.8267, 0.4981, 0.0122], ["N", 0.9898, 0.8234, 0.0147], ["N", 0.9993, 0.3393, 0.0128], ["Ga", 0.1679, 0.6688, 0.0521], ["Ga", 0.3338, 0.9995, 0.0545], ["Ga", 0.1666, 0.1653, 0.0553], ["Ga", 0.3354, 0.503, 0.055], ["Ga", 0.4993, 0.8323, 0.0538], ["Ga", 0.4987, 0.3302, 0.0534], ["Ga", 0.6663, 0.6655, 0.0535], ["Ga", 0.8357, 0.0, 0.0536], ["Ga", 0.6663, 0.168, 0.0538], ["Ga", 0.8319, 0.5, 0.053], ["Ga", 0.9985, 0.8314, 0.0543], ["Ga", 0.9981, 0.3344, 0.0547], ["N", 0.0, 0.5, 0.0673], ["N", 0.1667, 0.8333, 0.0673], ["N", 0.0, 0.0, 0.0673], ["N", 0.1667, 0.3333, 0.0673], ["N", 0.3333, 0.6667, 0.0673], ["N", 0.3333, 0.1667, 0.0673], ["N", 0.5, 0.5, 0.0673], ["N", 0.6667, 0.8333, 0.0673], ["N", 0.5, 0.0, 0.0673], ["N", 0.6667, 0.3333, 0.0673], ["N", 0.8333, 0.6667, 0.0673], ["N", 0.8333, 0.1667, 0.0673], ["Ga", 0.0, 0.5, 0.1081], ["Ga", 0.1667, 0.8333, 0.1081], ["Ga", 0.0, 0.0, 0.1081], ["Ga", 0.1667, 0.3333, 0.1081], ["Ga", 0.3333, 0.6667, 0.1081], ["Ga", 0.3333, 0.1667, 0.1081], ["Ga", 0.5, 0.5, 0.1081], ["Ga", 0.6667, 0.8333, 0.1081], ["Ga", 0.5, 0.0, 0.1081], ["Ga", 0.6667, 0.3333, 0.1081], ["Ga", 0.8333, 0.6667, 0.1081], ["Ga", 0.8333, 0.1667, 0.1081], ["N", 0.1667, 0.6667, 0.1214], ["N", 0.3333, 1.0, 0.1214], ["N", 0.1667, 0.1667, 0.1214], ["N", 0.3333, 0.5, 0.1214], ["N", 0.5, 0.8333, 0.1214], ["N", 0.5, 0.3333, 0.1214], ["N", 0.6667, 0.6667, 0.1214], ["N", 0.8333, 1.0, 0.1214], ["N", 0.6667, 0.1667, 0.1214], ["N", 0.8333, 0.5, 0.1214], ["N", 0.0, 0.8333, 0.1214], ["N", 1.0, 0.3333, 0.1214], ["Ga", 0.1667, 0.6667, 0.1621], ["Ga", 0.3333, 1.0, 0.1621], ["Ga", 0.1667, 0.1667, 0.1621], ["Ga", 0.3333, 0.5, 0.1621], ["Ga", 0.5, 0.8333, 0.1621], ["Ga", 0.5, 0.3333, 0.1621], ["Ga", 0.6667, 0.6667, 0.1621], ["Ga", 0.8333, 1.0, 0.1621], ["Ga", 0.6667, 0.1667, 0.1621], ["Ga", 0.8333, 0.5, 0.1621], ["Ga", 0.0, 0.8333, 0.1621], ["Ga", 1.0, 0.3333, 0.1621], ["N", 0.0, 0.5, 0.1754], ["N", 0.1667, 0.8333, 0.1754], ["N", 0.0, 0.0, 0.1754], ["N", 0.1667, 0.3333, 0.1754], ["N", 0.3333, 0.6667, 0.1754], ["N", 0.3333, 0.1667, 0.1754], ["N", 0.5, 0.5, 0.1754], ["N", 0.6667, 0.8333, 0.1754], ["N", 0.5, 0.0, 0.1754], ["N", 0.6667, 0.3333, 0.1754], ["N", 0.8333, 0.6667, 0.1754], ["N", 0.8333, 0.1667, 0.1754], ["Ga", 0.0, 0.5, 0.2161], ["Ga", 0.1667, 0.8333, 0.2161], ["Ga", 0.0, 0.0, 0.2161], ["Ga", 0.1667, 0.3333, 0.2161], ["Ga", 0.3333, 0.6667, 0.2161], ["Ga", 0.3333, 0.1667, 0.2161], ["Ga", 0.5, 0.5, 0.2161], ["Ga", 0.6667, 0.8333, 0.2161], ["Ga", 0.5, 0.0, 0.2161], ["Ga", 0.6667, 0.3333, 0.2161], ["Ga", 0.8333, 0.6667, 0.2161], ["Ga", 0.8333, 0.1667, 0.2161], ["N", 0.1667, 0.6667, 0.2294], ["N", 0.3333, 1.0, 0.2294], ["N", 0.1667, 0.1667, 0.2294], ["N", 0.3333, 0.5, 0.2294], ["N", 0.5, 0.8333, 0.2294], ["N", 0.5, 0.3333, 0.2294], ["N", 0.6667, 0.6667, 0.2294], ["N", 0.8333, 1.0, 0.2294], ["N", 0.6667, 0.1667, 0.2294], ["N", 0.8333, 0.5, 0.2294], ["N", 0.0, 0.8333, 0.2294], ["N", 1.0, 0.3333, 0.2294], ["H", 0.3333, 1.0, 0.2506], ["H", 0.1667, 0.1667, 0.2506], ["H", 0.3333, 0.5, 0.2506], ["H", 0.5, 0.8333, 0.2506], ["H", 0.6667, 0.6667, 0.2506], ["H", 0.6667, 0.1667, 0.2506], ["H", 0.8333, 0.5, 0.2506], ["H", 0.0, 0.8333, 0.2506], ["H", 1.0, 0.3333, 0.2506], ["O", 0.1783, 0.8502, 0.6242], ["Y", 0.8409, 0.4995, 0.6446], ["O", 0.6446, 0.3578, 0.9597], ["O", 0.9555, 0.5277, 0.7386], ["O", 0.687, 0.8764, 0.9631], ["O", 0.723, 0.2858, 0.7199], ["Si", 0.2515, 0.5594, 0.7554], ["O", 0.8839, 0.717, 0.9057], ["N", 0.545, 0.9424, 0.7835], ["O", 0.1908, 0.7673, 0.9249], ["Si", 0.43, 0.1917, 0.7875], ["O", 0.7084, 0.9999, 0.8335], ["Y", 0.9357, 0.1252, 0.8226], ["O", 0.1328, 0.3752, 0.6837], ["O", 0.8224, 0.0815, 0.7343], ["Y", 0.0978, 0.6901, 0.71], ["Y", 0.6438, 0.6888, 0.6491], ["O", 0.0236, 0.0377, 0.6182], ["Si", 0.3787, 0.5078, 0.9435], ["Y", 0.1083, 0.0884, 0.7642], ["Y", 0.2987, 0.4137, 0.8155], ["O", 0.3035, 0.1913, 0.6195], ["O", 0.4, 0.0802, 0.8151], ["O", 0.6917, 0.849, 0.619], ["O", 0.4174, 0.917, 0.8796], ["O", 0.8517, 0.6867, 0.6254], ["O", 0.0008, 0.488, 0.6208], ["O", 0.9328, 0.9254, 0.7366], ["O", 0.6165, 0.6401, 0.7799], ["Y", 0.7368, 0.4428, 0.7501], ["O", 0.9821, 0.5229, 0.6784], ["O", 0.2378, 0.3919, 0.9257], ["O", 0.4906, 0.579, 0.6858], ["O", 0.4687, 0.3357, 0.8743], ["Y", 0.6303, 0.1348, 0.8139], ["O", 0.6744, 0.3778, 0.9051], ["Y", 0.0931, 0.2051, 0.8869], ["Y", 0.4097, 0.8343, 0.9236], ["Y", 0.8919, 0.3871, 0.8604], ["O", 0.2455, 0.7005, 0.7453], ["O", 0.7378, 0.4757, 0.8539], ["O", 0.6736, 0.5046, 0.6716], ["Si", 0.1571, 0.1781, 0.6318], ["N", 0.1632, 0.998, 0.9728], ["Y", 0.9365, 0.3457, 0.7089], ["O", 0.5139, 0.5512, 0.9223], ["O", 0.9047, 0.2023, 0.8727], ["O", 0.045, 0.067, 0.8519], ["Y", 0.1192, 0.9251, 0.925], ["Y", 0.1396, 0.5304, 0.9302], ["O", 0.0604, 0.5739, 0.8377], ["Y", 0.6686, 0.0222, 0.8764], ["Y", 0.3173, 0.078, 0.7083], ["Y", 0.1724, 0.7075, 0.8744], ["O", 0.8391, 0.9686, 0.7829], ["N", 0.4028, 0.5821, 0.7415], ["Si", 0.6785, 0.0165, 0.9534], ["O", 0.4427, 0.3259, 0.695], ["Si", 0.5692, 0.4929, 0.6969], ["O", 0.984, 0.5017, 0.9603], ["N", 0.5951, 0.2382, 0.7754], ["Y", 0.3719, 0.8812, 0.6486], ["Y", 0.7558, 0.7971, 0.9244], ["O", 0.4112, 0.0831, 0.668], ["Y", 0.9169, 0.8466, 0.8662], ["Y", 0.6285, 0.8121, 0.8086], ["Y", 0.4787, 0.3129, 0.9288], ["Y", 0.6809, 0.5542, 0.8164], ["Y", 0.4494, 0.773, 0.7095], ["N", 0.6212, 0.1997, 0.8611], ["O", 0.1208, 0.8833, 0.6922], ["O", 0.3176, 0.6457, 0.8959], ["Y", 0.4462, 0.5667, 0.8769], ["O", 0.655, 0.989, 0.9207], ["O", 0.519, 0.496, 0.6239], ["O", 0.4064, 0.4103, 0.9658], ["O", 0.1174, 0.2308, 0.7954], ["Y", 0.3402, 0.894, 0.7739], ["O", 0.1705, 0.1672, 0.722], ["Si", 0.5737, 0.635, 0.7481], ["O", 0.7969, 0.7704, 0.8281], ["O", 0.8741, 0.2921, 0.8155], ["Y", 0.1636, 0.5167, 0.6508], ["O", 0.4344, 0.3329, 0.8001], ["O", 0.8316, 0.5362, 0.7907], ["O", 0.1402, 0.8837, 0.8716], ["O", 0.5493, 0.0146, 0.6213], ["O", 0.1447, 0.1269, 0.6635], ["O", 0.6533, 0.8093, 0.739], ["O", 0.268, 0.7046, 0.6823], ["O", 0.6639, 0.7947, 0.8839], ["Y", 0.4863, 0.2856, 0.6487], ["O", 0.9975, 0.5145, 0.8974], ["Y", 0.6285, 0.0989, 0.7443], ["O", 0.2311, 0.5506, 0.7889], ["Y", 0.9976, 0.4941, 0.7961], ["N", 0.6319, 0.5474, 0.7286], ["O", 0.9681, 0.9906, 0.9097], ["O", 0.8131, 0.1577, 0.963], ["O", 0.1306, 0.4181, 0.7401], ["O", 0.4928, 0.6027, 0.8319], ["Y", 0.84, 0.5336, 0.9325], ["Si", 0.6213, 0.3457, 0.8725], ["Si", 0.807, 0.9415, 0.7498], ["O", 0.8625, 0.1645, 0.6778], ["O", 0.5552, 0.8692, 0.6712], ["O", 0.3111, 0.1136, 0.9106], ["O", 0.8423, 0.8836, 0.6679], ["N", 0.3035, 0.0804, 0.7639], ["N", 0.3515, 0.6359, 0.9568], ["Y", 0.9664, 0.0588, 0.6965], ["O", 0.2386, 0.3851, 0.8588], ["O", 0.3298, 0.6794, 0.6237], ["Y", 0.0282, 0.8809, 0.6501], ["O", 0.8272, 0.6906, 0.9601], ["Y", 0.723, 0.0178, 0.6477], ["Y", 0.358, 0.0712, 0.866], ["Y", 0.2794, 0.3868, 0.7113], ["O", 0.1542, 0.3183, 0.6222], ["O", 0.5237, 0.9918, 0.963], ["O", 0.6676, 0.3258, 0.6231], ["O", 0.4245, 0.9571, 0.7257]]}, "structure_after_r2scan": {"lattice_angstrom": [[9.567, 5.524, 0.0], [-9.567, 5.524, 0.0], [0.0, 0.0, 48.073]], "sites_fractional": [["Ga", 0.0026, 0.5039, 0.5838], ["Ga", 0.1692, 0.8355, 0.5863], ["Ga", 0.0015, 0.0031, 0.5805], ["Ga", 0.1695, 0.3369, 0.5831], ["Ga", 0.3341, 0.67, 0.5864], ["Ga", 0.3319, 0.1688, 0.5816], ["Ga", 0.5019, 0.5003, 0.5865], ["Ga", 0.6643, 0.8324, 0.5826], ["Ga", 0.5063, 0.0015, 0.5849], ["Ga", 0.6666, 0.3343, 0.5849], ["Ga", 0.8349, 0.6721, 0.5862], ["Ga", 0.8355, 0.1702, 0.5751], ["N", 0.1681, 0.6701, 0.5709], ["N", 0.3371, 0.0023, 0.5715], ["N", 0.1674, 0.1711, 0.5684], ["N", 0.336, 0.5033, 0.5717], ["N", 0.4987, 0.8333, 0.5701], ["N", 0.5015, 0.3344, 0.5706], ["N", 0.6683, 0.6663, 0.5708], ["N", 0.8335, 0.0016, 0.569], ["N", 0.6684, 0.1705, 0.5697], ["N", 0.8334, 0.5032, 0.5717], ["N", 0.0019, 0.8349, 0.571], ["N", 0.0038, 0.3373, 0.5696], ["Ga", 0.168, 0.6681, 0.5305], ["Ga", 0.3334, 0.9994, 0.5305], ["Ga", 0.1674, 0.1679, 0.5286], ["Ga", 0.3351, 0.5019, 0.5307], ["Ga", 0.4988, 0.8326, 0.53], ["Ga", 0.5006, 0.3345, 0.5301], ["Ga", 0.667, 0.6655, 0.5304], ["Ga", 0.8328, 0.998, 0.5282], ["Ga", 0.664, 0.1671, 0.5289], ["Ga", 0.8331, 0.501, 0.5306], ["Ga", 0.0003, 0.8317, 0.5302], ["Ga", 0.003, 0.3364, 0.5286], ["N", 0.0, 0.5, 0.5163], ["N", 0.1667, 0.8333, 0.5163], ["N", 0.0, 0.0, 0.5163], ["N", 0.1667, 0.3333, 0.5163], ["N", 0.3333, 0.6667, 0.5163], ["N", 0.3333, 0.1667, 0.5163], ["N", 0.5, 0.5, 0.5163], ["N", 0.6667, 0.8333, 0.5163], ["N", 0.5, 0.0, 0.5163], ["N", 0.6667, 0.3333, 0.5163], ["N", 0.8333, 0.6667, 0.5163], ["N", 0.8333, 0.1667, 0.5163], ["Ga", 0.0, 0.5, 0.4756], ["Ga", 0.1667, 0.8333, 0.4756], ["Ga", 0.0, 0.0, 0.4756], ["Ga", 0.1667, 0.3333, 0.4756], ["Ga", 0.3333, 0.6667, 0.4756], ["Ga", 0.3333, 0.1667, 0.4756], ["Ga", 0.5, 0.5, 0.4756], ["Ga", 0.6667, 0.8333, 0.4756], ["Ga", 0.5, 0.0, 0.4756], ["Ga", 0.6667, 0.3333, 0.4756], ["Ga", 0.8333, 0.6667, 0.4756], ["Ga", 0.8333, 0.1667, 0.4756], ["N", 0.1667, 0.6667, 0.4623], ["N", 0.3333, 1.0, 0.4623], ["N", 0.1667, 0.1667, 0.4623], ["N", 0.3333, 0.5, 0.4623], ["N", 0.5, 0.8333, 0.4623], ["N", 0.5, 0.3333, 0.4623], ["N", 0.6667, 0.6667, 0.4623], ["N", 0.8333, 1.0, 0.4623], ["N", 0.6667, 0.1667, 0.4623], ["N", 0.8333, 0.5, 0.4623], ["N", 0.0, 0.8333, 0.4623], ["N", 1.0, 0.3333, 0.4623], ["Ga", 0.1667, 0.6667, 0.4216], ["Ga", 0.3333, 1.0, 0.4216], ["Ga", 0.1667, 0.1667, 0.4216], ["Ga", 0.3333, 0.5, 0.4216], ["Ga", 0.5, 0.8333, 0.4216], ["Ga", 0.5, 0.3333, 0.4216], ["Ga", 0.6667, 0.6667, 0.4216], ["Ga", 0.8333, 1.0, 0.4216], ["Ga", 0.6667, 0.1667, 0.4216], ["Ga", 0.8333, 0.5, 0.4216], ["Ga", 0.0, 0.8333, 0.4216], ["Ga", 1.0, 0.3333, 0.4216], ["N", 0.0, 0.5, 0.4083], ["N", 0.1667, 0.8333, 0.4083], ["N", 0.0, 0.0, 0.4083], ["N", 0.1667, 0.3333, 0.4083], ["N", 0.3333, 0.6667, 0.4083], ["N", 0.3333, 0.1667, 0.4083], ["N", 0.5, 0.5, 0.4083], ["N", 0.6667, 0.8333, 0.4083], ["N", 0.5, 0.0, 0.4083], ["N", 0.6667, 0.3333, 0.4083], ["N", 0.8333, 0.6667, 0.4083], ["N", 0.8333, 0.1667, 0.4083], ["Ga", 0.0, 0.5, 0.3675], ["Ga", 0.1667, 0.8333, 0.3675], ["Ga", 0.0, 0.0, 0.3675], ["Ga", 0.1667, 0.3333, 0.3675], ["Ga", 0.3333, 0.6667, 0.3675], ["Ga", 0.3333, 0.1667, 0.3675], ["Ga", 0.5, 0.5, 0.3675], ["Ga", 0.6667, 0.8333, 0.3675], ["Ga", 0.5, 0.0, 0.3675], ["Ga", 0.6667, 0.3333, 0.3675], ["Ga", 0.8333, 0.6667, 0.3675], ["Ga", 0.8333, 0.1667, 0.3675], ["N", 0.1667, 0.6667, 0.3542], ["N", 0.3333, 1.0, 0.3542], ["N", 0.1667, 0.1667, 0.3542], ["N", 0.3333, 0.5, 0.3542], ["N", 0.5, 0.8333, 0.3542], ["N", 0.5, 0.3333, 0.3542], ["N", 0.6667, 0.6667, 0.3542], ["N", 0.8333, 1.0, 0.3542], ["N", 0.6667, 0.1667, 0.3542], ["N", 0.8333, 0.5, 0.3542], ["N", 0.0, 0.8333, 0.3542], ["N", 1.0, 0.3333, 0.3542], ["H", 0.3333, 1.0, 0.333], ["H", 0.1667, 0.1667, 0.333], ["H", 0.3333, 0.5, 0.333], ["H", 0.5, 0.8333, 0.333], ["H", 0.6667, 0.6667, 0.333], ["H", 0.6667, 0.1667, 0.333], ["H", 0.8333, 0.5, 0.333], ["H", 0.0, 0.8333, 0.333], ["H", 1.0, 0.3333, 0.333], ["Ga", 0.9972, 0.5052, 0.9983], ["Ga", 0.1642, 0.8482, 0.9985], ["Ga", 0.0159, 0.9946, 0.9987], ["Ga", 0.1678, 0.3357, 0.0075], ["Ga", 0.3376, 0.6652, 0.996], ["Ga", 0.3132, 0.1448, 0.9985], ["Ga", 0.489, 0.4835, 0.001], ["Ga", 0.67, 0.8316, 0.0014], ["Ga", 0.5027, 0.9979, 0.0018], ["Ga", 0.6614, 0.3315, 0.9972], ["Ga", 0.8279, 0.6643, 0.9981], ["Ga", 0.8361, 0.1665, 0.001], ["N", 0.1704, 0.674, 0.0098], ["N", 0.3386, 0.9968, 0.0145], ["N", 0.1648, 0.1693, 0.0149], ["N", 0.3328, 0.5027, 0.0146], ["N", 0.5008, 0.829, 0.0134], ["N", 0.489, 0.3174, 0.0127], ["N", 0.6573, 0.6571, 0.0122], ["N", 0.8436, 0.9997, 0.0126], ["N", 0.669, 0.1687, 0.0132], ["N", 0.8282, 0.4976, 0.0124], ["N", 0.9909, 0.8228, 0.0149], ["N", 0.0002, 0.3377, 0.0127], ["Ga", 0.1681, 0.6691, 0.0519], ["Ga", 0.334, 0.9995, 0.0543], ["Ga", 0.1666, 0.1653, 0.0551], ["Ga", 0.3353, 0.503, 0.0549], ["Ga", 0.4993, 0.8321, 0.0537], ["Ga", 0.4987, 0.3299, 0.0532], ["Ga", 0.6663, 0.6653, 0.0534], ["Ga", 0.8359, 1.0, 0.0534], ["Ga", 0.6663, 0.1679, 0.0536], ["Ga", 0.8321, 0.5, 0.0529], ["Ga", 0.9986, 0.8314, 0.0543], ["Ga", 0.9983, 0.3344, 0.0544], ["N", 0.0, 0.5, 0.0673], ["N", 0.1667, 0.8333, 0.0673], ["N", 0.0, 0.0, 0.0673], ["N", 0.1667, 0.3333, 0.0673], ["N", 0.3333, 0.6667, 0.0673], ["N", 0.3333, 0.1667, 0.0673], ["N", 0.5, 0.5, 0.0673], ["N", 0.6667, 0.8333, 0.0673], ["N", 0.5, 0.0, 0.0673], ["N", 0.6667, 0.3333, 0.0673], ["N", 0.8333, 0.6667, 0.0673], ["N", 0.8333, 0.1667, 0.0673], ["Ga", 0.0, 0.5, 0.1081], ["Ga", 0.1667, 0.8333, 0.1081], ["Ga", 0.0, 0.0, 0.1081], ["Ga", 0.1667, 0.3333, 0.1081], ["Ga", 0.3333, 0.6667, 0.1081], ["Ga", 0.3333, 0.1667, 0.1081], ["Ga", 0.5, 0.5, 0.1081], ["Ga", 0.6667, 0.8333, 0.1081], ["Ga", 0.5, 0.0, 0.1081], ["Ga", 0.6667, 0.3333, 0.1081], ["Ga", 0.8333, 0.6667, 0.1081], ["Ga", 0.8333, 0.1667, 0.1081], ["N", 0.1667, 0.6667, 0.1214], ["N", 0.3333, 1.0, 0.1214], ["N", 0.1667, 0.1667, 0.1214], ["N", 0.3333, 0.5, 0.1214], ["N", 0.5, 0.8333, 0.1214], ["N", 0.5, 0.3333, 0.1214], ["N", 0.6667, 0.6667, 0.1214], ["N", 0.8333, 1.0, 0.1214], ["N", 0.6667, 0.1667, 0.1214], ["N", 0.8333, 0.5, 0.1214], ["N", 0.0, 0.8333, 0.1214], ["N", 1.0, 0.3333, 0.1214], ["Ga", 0.1667, 0.6667, 0.1621], ["Ga", 0.3333, 1.0, 0.1621], ["Ga", 0.1667, 0.1667, 0.1621], ["Ga", 0.3333, 0.5, 0.1621], ["Ga", 0.5, 0.8333, 0.1621], ["Ga", 0.5, 0.3333, 0.1621], ["Ga", 0.6667, 0.6667, 0.1621], ["Ga", 0.8333, 1.0, 0.1621], ["Ga", 0.6667, 0.1667, 0.1621], ["Ga", 0.8333, 0.5, 0.1621], ["Ga", 0.0, 0.8333, 0.1621], ["Ga", 1.0, 0.3333, 0.1621], ["N", 0.0, 0.5, 0.1754], ["N", 0.1667, 0.8333, 0.1754], ["N", 0.0, 0.0, 0.1754], ["N", 0.1667, 0.3333, 0.1754], ["N", 0.3333, 0.6667, 0.1754], ["N", 0.3333, 0.1667, 0.1754], ["N", 0.5, 0.5, 0.1754], ["N", 0.6667, 0.8333, 0.1754], ["N", 0.5, 0.0, 0.1754], ["N", 0.6667, 0.3333, 0.1754], ["N", 0.8333, 0.6667, 0.1754], ["N", 0.8333, 0.1667, 0.1754], ["Ga", 0.0, 0.5, 0.2161], ["Ga", 0.1667, 0.8333, 0.2161], ["Ga", 0.0, 0.0, 0.2161], ["Ga", 0.1667, 0.3333, 0.2161], ["Ga", 0.3333, 0.6667, 0.2161], ["Ga", 0.3333, 0.1667, 0.2161], ["Ga", 0.5, 0.5, 0.2161], ["Ga", 0.6667, 0.8333, 0.2161], ["Ga", 0.5, 0.0, 0.2161], ["Ga", 0.6667, 0.3333, 0.2161], ["Ga", 0.8333, 0.6667, 0.2161], ["Ga", 0.8333, 0.1667, 0.2161], ["N", 0.1667, 0.6667, 0.2294], ["N", 0.3333, 1.0, 0.2294], ["N", 0.1667, 0.1667, 0.2294], ["N", 0.3333, 0.5, 0.2294], ["N", 0.5, 0.8333, 0.2294], ["N", 0.5, 0.3333, 0.2294], ["N", 0.6667, 0.6667, 0.2294], ["N", 0.8333, 1.0, 0.2294], ["N", 0.6667, 0.1667, 0.2294], ["N", 0.8333, 0.5, 0.2294], ["N", 0.0, 0.8333, 0.2294], ["N", 1.0, 0.3333, 0.2294], ["H", 0.3333, 1.0, 0.2506], ["H", 0.1667, 0.1667, 0.2506], ["H", 0.3333, 0.5, 0.2506], ["H", 0.5, 0.8333, 0.2506], ["H", 0.6667, 0.6667, 0.2506], ["H", 0.6667, 0.1667, 0.2506], ["H", 0.8333, 0.5, 0.2506], ["H", 0.0, 0.8333, 0.2506], ["H", 1.0, 0.3333, 0.2506], ["O", 0.1754, 0.8488, 0.6243], ["Y", 0.8371, 0.4953, 0.6454], ["O", 0.646, 0.3569, 0.96], ["O", 0.953, 0.5221, 0.7399], ["O", 0.6873, 0.8725, 0.9634], ["O", 0.7187, 0.2853, 0.7204], ["Si", 0.251, 0.5588, 0.7558], ["O", 0.8886, 0.7184, 0.9062], ["N", 0.5404, 0.9398, 0.7835], ["O", 0.1913, 0.7632, 0.9251], ["Si", 0.4248, 0.1885, 0.7879], ["O", 0.705, 0.9982, 0.8335], ["Y", 0.9323, 0.1241, 0.823], ["O", 0.1252, 0.365, 0.6842], ["O", 0.8227, 0.0873, 0.7351], ["Y", 0.0925, 0.6846, 0.7107], ["Y", 0.6391, 0.6863, 0.6499], ["O", 0.0229, 0.0348, 0.6183], ["Si", 0.38, 0.5068, 0.9436], ["Y", 0.1076, 0.0929, 0.7644], ["Y", 0.296, 0.4128, 0.8157], ["O", 0.3033, 0.1891, 0.6196], ["O", 0.3972, 0.0785, 0.8157], ["O", 0.6884, 0.8462, 0.6194], ["O", 0.4193, 0.9147, 0.88], ["O", 0.8499, 0.6831, 0.6256], ["O", 0.9958, 0.482, 0.6213], ["O", 0.9329, 0.9314, 0.7362], ["O", 0.6186, 0.6408, 0.7798], ["Y", 0.7328, 0.4411, 0.7512], ["O", 0.9779, 0.5177, 0.679], ["O", 0.24, 0.39, 0.9258], ["O", 0.4851, 0.5728, 0.686], ["O", 0.4683, 0.3353, 0.8752], ["Y", 0.627, 0.1344, 0.8142], ["O", 0.676, 0.3794, 0.9054], ["Y", 0.0891, 0.2017, 0.8871], ["Y", 0.4102, 0.8307, 0.9232], ["Y", 0.8898, 0.3861, 0.8607], ["O", 0.2438, 0.6985, 0.7451], ["O", 0.7369, 0.4769, 0.8543], ["O", 0.6714, 0.5036, 0.6717], ["Si", 0.1564, 0.1749, 0.6319], ["N", 0.1635, 0.9957, 0.9727], ["Y", 0.931, 0.341, 0.7104], ["O", 0.5159, 0.5529, 0.9227], ["O", 0.9024, 0.2009, 0.8729], ["O", 0.0376, 0.0622, 0.8524], ["Y", 0.1205, 0.9221, 0.9244], ["Y", 0.1398, 0.5274, 0.9298], ["O", 0.0587, 0.573, 0.8382], ["Y", 0.669, 0.0211, 0.8764], ["Y", 0.3124, 0.0748, 0.7089], ["Y", 0.1733, 0.7062, 0.8746], ["O", 0.8376, 0.969, 0.783], ["N", 0.4031, 0.5827, 0.7422], ["Si", 0.6785, 0.0119, 0.9534], ["O", 0.4422, 0.3229, 0.6955], ["Si", 0.5673, 0.4901, 0.6973], ["O", 0.9858, 0.4999, 0.9605], ["N", 0.5905, 0.2364, 0.7758], ["Y", 0.365, 0.876, 0.6496], ["Y", 0.758, 0.7968, 0.9244], ["O", 0.4066, 0.0792, 0.6683], ["Y", 0.9144, 0.8431, 0.8662], ["Y", 0.6266, 0.8106, 0.8086], ["Y", 0.4806, 0.3116, 0.9288], ["Y", 0.6775, 0.5525, 0.8168], ["Y", 0.4447, 0.7717, 0.7105], ["N", 0.6218, 0.2001, 0.8618], ["O", 0.1183, 0.8776, 0.6919], ["O", 0.3178, 0.6422, 0.8959], ["Y", 0.4452, 0.561, 0.877], ["O", 0.656, 0.983, 0.9207], ["O", 0.5167, 0.4958, 0.624], ["O", 0.4068, 0.4093, 0.9661], ["O", 0.1139, 0.232, 0.796], ["Y", 0.3353, 0.8913, 0.7744], ["O", 0.1716, 0.1681, 0.7219], ["Si", 0.5751, 0.6375, 0.7481], ["O", 0.7938, 0.7682, 0.8283], ["O", 0.8713, 0.2921, 0.8159], ["Y", 0.1577, 0.5115, 0.6521], ["O", 0.4292, 0.33, 0.8003], ["O", 0.8292, 0.535, 0.7914], ["O", 0.1421, 0.884, 0.8727], ["O", 0.5427, 0.0101, 0.6219], ["O", 0.1452, 0.1248, 0.6636], ["O", 0.6535, 0.8119, 0.739], ["O", 0.2629, 0.6987, 0.6829], ["O", 0.6702, 0.7937, 0.8838], ["Y", 0.483, 0.2813, 0.6497], ["O", 0.9974, 0.5133, 0.8976], ["Y", 0.6235, 0.0976, 0.7449], ["O", 0.2299, 0.5523, 0.7893], ["Y", 0.9953, 0.4938, 0.7965], ["N", 0.6325, 0.549, 0.7286], ["O", 0.9707, 0.9914, 0.9103], ["O", 0.8138, 0.1532, 0.9629], ["O", 0.1314, 0.4162, 0.7406], ["O", 0.4916, 0.6009, 0.8321], ["Y", 0.843, 0.5339, 0.9324], ["Si", 0.6212, 0.3463, 0.8729], ["Si", 0.8066, 0.9451, 0.7499], ["O", 0.8543, 0.1616, 0.6783], ["O", 0.5489, 0.8613, 0.6715], ["O", 0.3195, 0.109, 0.9116], ["O", 0.8406, 0.8857, 0.668], ["N", 0.2975, 0.0763, 0.7645], ["N", 0.351, 0.6333, 0.9571], ["Y", 0.9676, 0.0648, 0.6963], ["O", 0.2375, 0.3818, 0.8591], ["O", 0.3233, 0.6745, 0.6241], ["Y", 0.0244, 0.8779, 0.6509], ["O", 0.8309, 0.6906, 0.9605], ["Y", 0.7166, 0.0134, 0.6489], ["Y", 0.3604, 0.0698, 0.8668], ["Y", 0.2791, 0.3873, 0.7115], ["O", 0.1529, 0.3152, 0.6225], ["O", 0.5244, 0.9887, 0.9631], ["O", 0.6637, 0.3239, 0.6233], ["O", 0.4208, 0.9556, 0.7259]]}, "definitions": "The barrier for holes is the channel's valence edge less the insulator's, and that for electrons is the insulator's conduction edge less the channel's. By our own rule, the glass's valence edge passes over one filled level for every 20 anions, which in oxides usually puts it 0.2 to 0.7 eV under the highest, and with nitrogen can put it further. Its conduction edge passes over up to as many empty levels that are spread over fewer than ten atoms.", "run_times": ["r²SCAN and HSE06 on the channel's crystal (4 atoms): 11 s on 16 vCPUs (Intel Xeon).", "melt, quench and vibrations of the glass with PET-MAD, 6 runs (101 atoms): 1,606 to 2,241 s each on 4 vCPUs (AMD EPYC).", "r²SCAN relaxation of the glass in the DFT code, 6 runs (101 atoms): 169 to 1,424 s each on 16 vCPUs (Intel Xeon).", "levels of the glass in the DFT code, once with HSE06 and twice with dielectric-dependent PBE0, 6 runs (101 atoms): 273 to 439 s each on 16 vCPUs (Intel Xeon).", "melt and quench of the insulator on the channel with PET-MAD, 10 runs (290 atoms): 866 to 1,976 s each on 16 vCPUs (AMD EPYC, Intel Xeon).", "r²SCAN relaxation of the stack in the DFT code, 10 runs (380 atoms): 335 to 1,634 s each on 16 vCPUs (Intel Xeon)."]}